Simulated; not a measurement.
{"formula": "BaAuGa3", "space_group": "I4mm", "property": "optical response and colour of a metal", "method": {"name": "r²SCAN", "program": "dft", "known_error": "In our tests on 21 metals, its reflectance near 633 nm missed the measured one by 4 percentage points in the median, but by 19 to 28 in copper, TiN and AuAl₂, and in an earlier test by 38 in VN."}, "notes": ["The spectrum is that of independent particles, without local fields or spin–orbit coupling. The free electrons' damping isn't calculated, but taken as 0.1 eV. The transitions between bands are smeared by 0.1 eV, and their lifetimes, which would smooth peaks and dips, are left out.", "A reflectance is a flat surface's at normal incidence, and the colour is that of its mirror reflection in daylight. They and ε are means over polarisations. The film is free-standing and has that mean ε, and the sunlight is AM1.5G. The sphere is far smaller than the wavelength, and a value for a range is a mean over photon energy. The dip is the lowest clear local minimum from 390 to 750 nm, and its place is only rough.", "r²SCAN puts the filled d bands of Au too high, so any transitions from them begin too low, in a true metal by some tenths of an eV.", "The lowest plasmon is taken as the first energy at which ε₁ rises through zero with an ε₂ under 2, or under 5 if that zero is sharp. The strongest peak of energy loss can lie far higher. Over 8 eV ε₁ often grazes zero, so the plasmon can be many eV wide, and another zero could have counted. Its energy hasn't been tested against measurement."], "structure": {"cell": {"a": 4.521, "c": 11.066}, "sites": [["Ba", "2a", 0, 0, 0], ["Au", "2a", 0, 0, 0.3714], ["Ga", "2a", 0, 0, 0.6131], ["Ga", "4b", 0, 0.5, 0.2474]], "relaxed_in": "r²SCAN", "starting_structure": "a calculated one from the Alexandria database"}, "values": {"unscreened_plasma_energy_of_free_electrons_eV": 5.39, "least_unscreened_plasma_energy_over_polarisations_eV": 4.47, "polarisation_of_plasmon_and_onset": "across c", "lowest_plasmon_eV": 11.84, "interband_onset_eV": null, "reflectance_percent": {"450 nm": 51, "550 nm": 55, "633 nm": 64, "650 nm": 66}, "permittivity_at_633_nm": {"ε1": -10, "ε2": 14}, "dip_in_reflectance": {"wavelength_nm": 480, "reflectance_percent": 51}, "interband_ε2": {"0.5 eV": 50, "0.75 eV": 20, "1 eV": 21, "1.25 eV": 31, "1.5 eV": 37, "2 eV": 13, "3 eV": 13, "5 eV": 5.6}, "plasmonic_quality_−ε1/ε2_at_633_nm": 0.71, "colour_CIELAB": {"L*": 80, "a*": 5, "b*": 5, "C*": 7}, "sunlight_absorbed_by_an_opaque_piece_percent": 37, "daylight_through_a_10_nm_film_percent": 33, "width_of_hyperbolic_range_eV": 0.0, "absorption_of_a_small_sphere_in_water_um2_per_um3": {"400 to 700 nm": 18, "700 to 1350 nm": 4.6}, "mean_interband_ε2_from_800_to_2500_nm": 29}, "ground_state": {"method": "r²SCAN", "program": "dft", "energy_above_hull_meV_per_atom": 14, "magnetic_order": "none"}, "notes_on_the_results": {"notes": ["The free electrons' plasma energy is 5.39 eV (5.8 across c and 4.5 along c). The plasmon is given for light polarised across c, where the crystal conducts best. That polarisation's ε₁ first rises through zero at 1.14 eV, but with an ε₂ of 29 that is too damped to count as a plasmon. The lowest zero that is sharp, or has little loss, is the plasmon at 11.84 eV.", "Up to 8 eV, the mean ε₂ of the transitions between bands has a local peak of 42 at 1.4 eV. For light polarised across c, the ε₂ of the transitions between bands is already over 1 at 0.3 eV, the lowest energy that is looked at, so no onset is given. A clear window, in which it stays under 1 just above the plasmon, is looked for only where the plasmon lies under 5 eV.", "At 633 nm, by axis, ε is −14 + 15i across c and −2.3 + 12i along c. Depending on the polarisation, it reflects 71% across c and 50% along c, a contrast of 21 points.", "The absorption of a small sphere of it in water has no strong, clear peak between 0.5 and 5 eV, but rises to 98 μm² per μm³ by 5 eV. The sphere's plasmon needs ε₁ near −3.5 and a small ε₂.", "From 2.08 eV to 3.23 eV, ε₁ is negative for one polarisation and positive for another, and that is the widest of several such stretches. But to count as hyperbolic it has to be larger in size than ε₂ in both, and no such range is 0.05 eV wide. Within that stretch it comes nearest at 2.36 eV, where ε is −5.5 + 12i across c and 2.9 + 13i along c.", "The remaining notes are on the crystal's structure and ground state.", "The crystal lies 14 meV per atom above another structure of this formula, one built by analogy with a form of BaAuCd₃, in space group Cmcm."]}, "run_times": {"this_property": ["r²SCAN single point with independent-particle optics (5 atoms, 512 k-points, 38 empty bands): 3.7 min on 4 vCPUs (AMD EPYC)."]}}